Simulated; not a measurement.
{"formula": "FeGeOS", "space_group": "P2_12_12_1", "property": "orbital make-up of the electronic states", "method": {"name": "r²SCAN, with Löwdin's projections of the states", "program": "our DFT code", "known_error": "In our tests on 61 crystals, our DFT code and VASP agreed within 0.05 eV on a centre and 1 point on a share nine times in ten, but another choice of orbitals often changes a share by 10 to 60% of itself, and typically moves a centre by 0.1 eV, or by 0.3 for an early metal's d and 0.7 for a metal's p."}, "notes": ["Our DFT code projects the states on free atoms' orbitals, made orthogonal by Löwdin's method, and our own script averages over energy, so counts and shares are approximate.", "A shell's centre is the mean energy of the middle 80% of its filled states, over all its element's atoms, and its marks are the means around their 10% and 90% points. Its count includes its share of the bonds, so a formally empty shell has one too.", "What a shell has below the lowest energy that is counted, as in the 2s bands of N, O and F, is left out, so its count can be short.", "Energies are from the valence-band top, and states are counted down to −12 eV, or −17 for Ge 4s. A shell may have gaps between its marks, so its centre is a mean and needn't be a level. Weight in a distant band can pull a mark far out, and the centre too.", "The shares of the highest filled and the lowest empty state are means over any states that are degenerate with them. Those within 0.3 eV can differ, since a flatter band nearby can outweigh that state.", "The rest of the states lies in shells that aren't named, such as most elements' outer s, or in no orbital, as between the atoms. Most metals' empty p shells aren't projected on, so their neighbours' counts and shares take in part of that weight.", "The remaining notes are on the crystal's structure and ground state.", "r²SCAN can choose the wrong magnetic order, or give one to a crystal that really has none."], "caution": "The crystal's structure or ground state is in some doubt; see the notes after the results.", "values": {"filled_shells": {"Fe 3d": {"electrons_per_atom": 6.4, "centre_eV": -3.18, "lower_mark_eV": -5.4, "upper_mark_eV": -0.6}, "Ge 4s": {"electrons_per_atom": 1.4, "centre_eV": -7.45, "lower_mark_eV": -11.7, "upper_mark_eV": -1.8}, "Ge 4p": {"electrons_per_atom": 1.6, "centre_eV": -4.6, "lower_mark_eV": -7.1, "upper_mark_eV": -1.5}, "O 2p": {"electrons_per_atom": 5.0, "centre_eV": -5.5, "lower_mark_eV": -9.0, "upper_mark_eV": -2.7}, "S 3p": {"electrons_per_atom": 4.8, "centre_eV": -3.75, "lower_mark_eV": -6.2, "upper_mark_eV": -1.4}}, "shares_within_0.3_eV_of_the_valence_band_top_percent": {"Fe 3d": 80, "S 3p": 9, "Ge 4p": 5, "Ge 4s": 2, "O 2p": 2, "the rest": 3}, "shares_within_0.3_eV_of_the_conduction_band_bottom_percent": {"Fe 3d": 74, "Ge 4p": 9, "S 3p": 5, "O 2p": 3, "Ge 4s": 1, "the rest": 7}, "shares_of_the_highest_filled_state_percent": {"Fe 3d": 65, "S 3p": 15, "Ge 4p": 7, "Ge 4s": 6, "O 2p": 4, "the rest": 2}, "shares_of_the_lowest_empty_state_percent": {"Fe 3d": 72, "Ge 4p": 12, "Ge 4s": 2, "S 3p": 2, "O 2p": 2, "the rest": 10}}, "structure": {"cell": {"a": 5.087, "b": 6.927, "c": 8.113}, "sites": [["Fe", "4a", 0.06, 0.1192, 0.087], ["Ge", "4a", 0.0638, 0.1459, 0.3938], ["O", "4a", 0.1136, 0.8504, 0.0098], ["S", "4a", 0.0787, 0.4018, 0.9313]], "relaxed_in": "r²SCAN", "starting_structure": "a calculated one from the Open Quantum Materials Database"}, "ground_state": {"method": "r²SCAN", "program": "our DFT code", "energy_above_hull_meV_per_atom": 167, "magnetic_order": "antiferromagnetic"}, "notes_on_the_results": {"notes": ["The remaining notes are on the crystal's structure and ground state.", "In its magnetic order, a distortion shifts atoms by up to 0.02 Å, which is averaged out in the structure that is given.", "Without a U, the gap in r²SCAN of a compound with moments on an open d shell can be several times too narrow."]}, "run_times": {"this_property": ["Our DFT code, r²SCAN single point with density of states (32 atoms, 60 k-points, 336-point k-mesh for the density of states, spin-polarised): 10 min on 16 vCPUs (AMD EPYC)."]}}